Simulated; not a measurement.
{"formula": "Mg4PdPt2Au", "space_group": "R-3m", "property": "Bader charges", "method": {"name": "r²SCAN, with Bader's analysis of the density", "program": "our DFT code", "known_error": "In our tests on over 100 crystals, our DFT code's and VASP's mean charges of an element differed by 0.01 e in the median, and by about 0.3 e at most, in perchlorates, where our DFT code's match a calculation with all the electrons."}, "notes": ["A Bader charge is not an oxidation state: in a salt it's usually smaller, and in an alloy it also counts how the atoms share the space.", "Our own script averages the atoms' charges, and gives any maximum of the density on a bond between two like atoms of a non-metal or metalloid to those atoms.", "Electrons between the atoms, as in an electride, count as an atom's unless the density has a maximum there.", "The values leave out spin–orbit coupling."], "structure": {"cell": {"a": 4.491, "c": 22.006}, "sites": [["Mg", "6c", 0, 0, 0.1234], ["Mg", "6c", 0, 0, 0.3735], ["Pd", "3a", 0, 0, 0], ["Pt", "6c", 0, 0, 0.2503], ["Au", "3b", 0, 0, 0.5]], "relaxed_in": "r²SCAN", "starting_structure": "a calculated one from the Alexandria database"}, "values": {"mean_charges_e": {"Mg": 1.62, "Pd": -1.22, "Pt": -1.92, "Au": -1.41}, "mean_basin_volumes_Å3": {"Mg": 5.3, "Pd": 23.6, "Pt": 28.6, "Au": 26.2}}, "ground_state": {"method": "r²SCAN", "program": "our DFT code", "energy_above_hull_meV_per_atom": 20, "magnetic_order": "none"}, "run_times": {"this_property": ["Our DFT code, r²SCAN single point with Bader charges (8 atoms, 864 k-points): 28 s on 4 vCPUs (AMD EPYC)."]}}